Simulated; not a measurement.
{"formula": "CuNpBr6", "space_group": "C2", "property": "orbital make-up of the electronic states", "method": {"name": "r²SCAN+U+rVV10 (U = 3 eV on Cu), with Löwdin's projections of the states", "program": "our DFT code", "known_error": "In our tests on eleven compounds of Cr to Ni, VASP's U, which acts on other orbitals than our DFT code's, gave the d states 1 to 9 points more of the valence edge, in one made the lowest empty state another band's, and moved the d states' centre up by up to 0.4 eV and the anion's p down by up to 0.6 in the five where those were compared, while another choice of orbitals often changes a share by 10 to 60% of itself."}, "notes": ["Our DFT code projects the states on free atoms' orbitals, made orthogonal by Löwdin's method, and our own script averages over energy, so counts and shares are approximate.", "A shell's centre is the mean energy of the middle 80% of its filled states, over all its element's atoms, and its marks are the means around their 10% and 90% points. Its count includes its share of the bonds, so a formally empty shell has one too.", "Energies are from the valence-band top, and states are counted down to −12 eV, or −17 for Np 6d and Br 4p. A shell may have gaps between its marks, so its centre is a mean and needn't be a level. Weight in a distant band can pull a mark far out, and the centre too.", "The U lowers the filled states of the shell that it acts on and raises the empty ones, so these figures depend on its size.", "In reality the 5f states of Np are much changed by spin–orbit coupling and by correlation, which are left out, so their figures are only a rough guide.", "The shares of the highest filled and the lowest empty state are means over any states that are degenerate with them. Those within 0.3 eV can differ, since a flatter band nearby can outweigh that state.", "The rest of the states lies in shells that aren't named, such as most elements' outer s, or in no orbital, as between the atoms. Most metals' empty p shells aren't projected on, so their neighbours' counts and shares take in part of that weight.", "The d shell of Np is wide enough to take in part of the neighbours' states, so its weight in the filled states can be too high.", "These states are calculated without spin–orbit coupling, which would split Br 4p.", "The remaining notes are on the crystal's structure and ground state.", "A partly filled 5f shell has several states in r²SCAN, and a calculation can end in one that is up to 0.1 eV per atom above the lowest, with another gap and another ranking of the magnetic orders.", "The ground state's moments on neptunium are the spins alone, without the orbital moments that spin–orbit coupling brings. The real moments on neptunium, and their order, may be quite different, or they may vanish.", "r²SCAN puts the filled 5f levels of neptunium too high and the empty ones too low, so the real gap may be much wider than r²SCAN's, as it was by 1.5 to 2 eV in our tests of three dioxides.", "r²SCAN+U+rVV10 can choose the wrong magnetic order, or give one to a crystal that really has none."], "caution": "The crystal's structure or ground state is in some doubt; see the notes after the results.", "values": {"filled_shells": {"Cu 3d": {"electrons_per_atom": 9.5, "centre_eV": -3.61, "lower_mark_eV": -4.7, "upper_mark_eV": -1.8}, "Np 6d": {"electrons_per_atom": 2.2, "centre_eV": null, "lower_mark_eV": null, "upper_mark_eV": -1.4}, "Np 5f": {"electrons_per_atom": 3.9, "centre_eV": -0.73, "lower_mark_eV": -1.7, "upper_mark_eV": -0.1}, "Br 4p": {"electrons_per_atom": 5.2, "centre_eV": -1.91, "lower_mark_eV": -3.7, "upper_mark_eV": -0.7}}, "shares_within_0.3_eV_of_the_valence_band_top_percent": {"Np 5f": 58, "Br 4p": 39, "Cu 3d": 2, "Np 6d": 1, "the rest": 1}, "shares_within_0.3_eV_of_the_conduction_band_bottom_percent": {"Br 4p": 52, "Cu 3d": 38, "Np 5f": 8, "Np 6d": 1, "the rest": 2}, "shares_of_the_highest_filled_state_percent": {"Np 5f": 55, "Br 4p": 42, "Cu 3d": 1, "Np 6d": 1, "the rest": 1}, "shares_of_the_lowest_empty_state_percent": {"Br 4p": 50, "Cu 3d": 42, "Np 5f": 5, "Np 6d": 1, "the rest": 2}, "other_spins_edge_below_the_valence_band_top_eV": 0.4, "other_spins_edge_above_the_conduction_band_bottom_eV": 1.9, "top_and_bottom_have_opposite_spins": false}, "structure": {"cell": {"a": 6.646, "b": 11.786, "c": 6.673, "beta": 102.83}, "sites": [["Cu", "2a", 0, 0, 0], ["Np", "2b", 0, 0.1049, 0.5], ["Br", "4c", 0.2097, 0.9381, 0.7709], ["Br", "4c", 0.2268, 0.2621, 0.7362], ["Br", "4c", 0.2189, 0.5873, 0.7527]], "relaxed_in": "r²SCAN+U+rVV10 (U = 3 eV on Cu)", "starting_structure": "a calculated one, made by putting other elements into a structure from the Materials Project or the Crystallography Open Database and relaxing it with the learned potential PET-OMat"}, "ground_state": {"method": "r²SCAN+U+rVV10", "program": "our DFT code", "energy_above_hull_meV_per_atom": 33, "magnetic_order": "ferrimagnetic"}, "notes_on_the_results": {"notes": ["Part of Np 6d lies far down, among the s bands, which pull its lower mark down to −14.3 eV, and can pull its centre too, which comes out at −4.21 eV, so neither is given as a value.", "The remaining notes are on the crystal's structure and ground state.", "The crystal's relaxation moved far from the starting structure.", "The electrons with a U may settle in several states, and this is the lowest that a search found in this cell."]}, "run_times": {"this_property": ["Our DFT code, r²SCAN+U+rVV10 single point with density of states (8 atoms, 180 k-points, 2,916-point k-mesh for the density of states, spin-polarised): 5.8 min on 16 vCPUs (Intel Xeon)."]}}